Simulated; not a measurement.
{"formula": "Mg2Pt3Cu2", "space_group": "Cmmm", "property": "electric field gradients and quadrupole couplings", "method": {"name": "r²SCAN", "program": "dft", "known_error": "These runs use's own PAW data, which differ from the ground state's."}, "notes": ["The gradients are for atoms at rest. Vzz is the tensor's principal value of largest size. A coupling is the size of eQVzz/h, for the isotope's tabulated quadrupole moment Q (Stone, IAEA, INDC(NDS)-0833, 2021). A site's number counts its element's sites in the structure's order.", "Spin–orbit coupling is left out, which can move the gradients at and beside Pt. In our tests it moved some heavy elements' by next to nothing, and Bi's in Bi₂Se₃ by over half."], "caution": "Some of these results are doubtful; see the notes after them.", "values": {"sites": {"Mg": {"Vzz_1e21_V_per_m2": -0.91, "asymmetry": 0.94, "isotope": "25Mg", "quadrupole_coupling_size_MHz": 4.4, "highest_NQR_line_MHz": 1.17}, "Pt1": {"Vzz_1e21_V_per_m2": 26.1, "asymmetry": 0.54, "Vzz_axis": "along a"}, "Pt2": {"Vzz_1e21_V_per_m2": -18.1, "asymmetry": 0.41, "Vzz_axis": "along c (towards a neighbouring Pt)"}, "Cu": {"Vzz_1e21_V_per_m2": -1.82, "asymmetry": 0.02, "isotope": "63Cu", "quadrupole_coupling_size_MHz": 9.67, "highest_NQR_line_MHz": 4.83}}}, "structure": {"cell": {"a": 3.864, "b": 18.561, "c": 2.827}, "sites": [["Mg", "4i", 0, 0.0778, 0], ["Pt", "2c", 0.5, 0, 0.5], ["Pt", "4j", 0, 0.3456, 0.5], ["Cu", "4i", 0, 0.2159, 0]], "relaxed_in": "r²SCAN", "starting_structure": "a calculated one from the Alexandria database"}, "ground_state": {"method": "r²SCAN", "program": "dft", "energy_above_hull_meV_per_atom": 105, "magnetic_order": "none"}, "notes_on_the_results": {"notes": ["By Löwdin's projections in the DFT code, Pt1's d orbitals hold 9.36 electrons, and dxy + dx²−y² − (dxz + dyz)/2 − dz² is −0.07, with z along the axis of Vzz; Pt2's d orbitals hold 9.30 electrons, and dxy + dx²−y² − (dxz + dyz)/2 − dz² is +0.06, with z along the axis of Vzz. These counts move charge from anions to cations, so they compare only between sites with like neighbours, and to about 0.03 electron. A positive imbalance makes Vzz more positive, but uneven p orbitals, which aren't counted, often outweigh it.", "The gradient at Pt1 and Pt2 is what is left of large parts that cancel.", "At Mg and Cu, a coarser mesh of k-points may change the gradient by up to a quarter, or by 0.04 × 10²¹ V/m² where it is small.", "We haven't compared a gradient at Pt1 and Pt2 with measurement, so the known error doesn't cover it.", "Where the asymmetry is near 1, Vzz's sign and axis say little."]}, "run_times": {"this_property": ["r²SCAN single point with electric field gradients (7 atoms, 3,780 k-points): 50 s on 4 vCPUs (Intel Xeon).", "r²SCAN single point with electric field gradients on a coarser k-mesh as a check (7 atoms, 2,052 k-points): 36 s on 4 vCPUs (Intel Xeon).", "r²SCAN single point (7 atoms, 832 k-points): 55 s on 4 vCPUs (Intel Xeon).", "Together these used 9.4 vCPU-minutes."]}}